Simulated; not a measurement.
{"formula": "Ba2PdAu", "space_group": "P4/mmm", "property": "optical response and colour of a metal", "method": {"name": "r²SCAN", "program": "dft", "known_error": "In our tests on 21 metals, its reflectance near 633 nm missed the measured one by 4 percentage points in the median, but by 19 to 28 in copper, TiN and AuAl₂, and in an earlier test by 38 in VN."}, "notes": ["The spectrum is that of independent particles, without local fields or spin–orbit coupling. The free electrons' damping isn't calculated, but taken as 0.1 eV. The transitions between bands are smeared by 0.1 eV, and their lifetimes, which would smooth peaks and dips, are left out.", "A reflectance is a flat surface's at normal incidence, and the colour is that of its mirror reflection in daylight. They and ε are means over polarisations. The film is free-standing and has that mean ε, and the sunlight is AM1.5G. The sphere is far smaller than the wavelength, and a value for a range is a mean over photon energy.", "r²SCAN puts the filled d bands of Au too high, so any transitions from them begin too low, in a true metal by some tenths of an eV.", "The lowest plasmon is taken as the first energy at which ε₁ rises through zero with an ε₂ under 2, or under 5 if that zero is sharp. The strongest peak of energy loss can lie far higher."], "caution": "The crystal's structure or ground state is in some doubt; see the notes after the results.", "structure": {"cell": {"a": 3.927, "c": 7.834}, "sites": [["Ba", "2g", 0, 0, 0.2409], ["Pd", "1c", 0.5, 0.5, 0], ["Au", "1d", 0.5, 0.5, 0.5]], "relaxed_in": "r²SCAN", "starting_structure": "a calculated one from the Alexandria database"}, "values": {"unscreened_plasma_energy_of_free_electrons_eV": 3.97, "least_unscreened_plasma_energy_over_polarisations_eV": 3.68, "polarisation_of_plasmon_and_onset": "across c", "lowest_plasmon_eV": 1.14, "interband_onset_eV": null, "width_of_clear_window_above_plasmon_eV": 0.0, "reflectance_percent": {"450 nm": 49, "550 nm": 46, "633 nm": 46, "650 nm": 46}, "permittivity_at_633_nm": {"ε1": 3.8, "ε2": 15}, "interband_ε2": {"0.5 eV": 28, "0.75 eV": 10, "1 eV": 3.1, "1.25 eV": 4.0, "1.5 eV": 8.5, "2 eV": 15, "3 eV": 8.1, "5 eV": 6.5}, "colour_CIELAB": {"L*": 74, "a*": 0, "b*": -2, "C*": 2}, "sunlight_absorbed_by_an_opaque_piece_percent": 53, "daylight_through_a_10_nm_film_percent": 31, "width_of_hyperbolic_range_eV": 0.0, "absorption_of_a_small_sphere_in_water_um2_per_um3": {"400 to 700 nm": 21, "700 to 1350 nm": 9.6}, "mean_interband_ε2_from_800_to_2500_nm": 9.2}, "ground_state": {"method": "r²SCAN", "program": "dft", "energy_above_hull_meV_per_atom": 36, "magnetic_order": "none"}, "notes_on_the_results": {"notes": ["The free electrons' plasma energy is 3.97 eV (4.1 across c and 3.7 along c). The plasmon is given for light polarised across c, where the crystal conducts best. With the transitions between bands, the lowest plasmon lies at 1.14 eV, where that polarisation's ε₁ rises through zero and ε₂, with the free electrons' part, is 3.6. With such a loss a zero counts only if its width is under a fifth of its energy, and this one's width is 0.16 eV, which depends on the assumed damping. By axis, the lowest plasmons are: 1.14 eV across c and 1.11 eV along c.", "Up to 8 eV, the mean ε₂ of the transitions between bands has local peaks of 29 at 0.6 eV, 17 at 1.8 eV, 6.5 at 5.0 eV and 2.9 at 7.2 eV. For light polarised across c, the ε₂ of the transitions between bands is already over 1 at 0.3 eV, the lowest energy that is looked at, so no onset is given. It is over 1 at the plasmon, so no clear window, in which it would stay under 1, opens there.", "Between 0.5 and 5 eV, a small sphere of it in water absorbs with its most prominent peak at 1.07 eV, where its cross-section for each volume is 28 μm² per μm³ and ε is −3.6 + 3.9i for the polarisation that absorbs most. By 5 eV that cross-section has risen further, to 59. The sphere's plasmon needs ε₁ near −3.5 and a small ε₂.", "From 3.94 eV to 4.19 eV, ε₁ is negative for one polarisation and positive for another, and that is the widest of several such stretches. But to count as hyperbolic it has to be larger in size than ε₂ in both, and no such range is 0.05 eV wide. Within that stretch it comes nearest at 4.08 eV, where ε is −0.13 + 5.7i across c and 0.80 + 3.9i along c.", "The remaining notes are on the crystal's structure and ground state.", "The crystal lies 36 meV per atom above another structure of this formula, one from OQMD in space group P2_1/m."]}, "run_times": {"this_property": ["r²SCAN single point with independent-particle optics (4 atoms, 486 k-points, 79 bands, k·p interpolation between the k-points): 51 s on 4 vCPUs (Intel Xeon)."]}}